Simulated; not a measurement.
{"formula": "Sr2MgRh2", "space_group": "P4/mbm", "property": "electric field gradients and quadrupole couplings", "method": {"name": "r²SCAN", "program": "dft", "known_error": "In our tests on 74 crystals, 83 quadrupole couplings of various elements lay typically 10% from the measured ones, and within 25% four times in five, though small ones can be far off."}, "notes": ["The gradients are for atoms at rest. Vzz is the tensor's principal value of largest size. A coupling is the size of eQVzz/h, for the isotope's tabulated quadrupole moment Q (Stone, IAEA, INDC(NDS)-0833, 2021)."], "caution": "Some of these results are doubtful; see the notes after them.", "structure": {"cell": {"a": 7.219, "c": 4.611}, "sites": [["Sr", "4g", 0.1727, 0.6727, 0], ["Mg", "2b", 0, 0, 0.5], ["Rh", "4h", 0.3728, 0.8728, 0.5]], "relaxed_in": "r²SCAN", "starting_structure": "a calculated one from the Alexandria database"}, "values": {"sites": {"Sr": {"Vzz_1e21_V_per_m2": -8.92, "asymmetry": 0.12, "isotope": "87Sr", "quadrupole_coupling_size_MHz": 65.8, "highest_NQR_line_MHz": 11.0}, "Mg": {"Vzz_1e21_V_per_m2": 2.63, "asymmetry": 0.0, "Vzz_axis": "along c", "isotope": "25Mg", "quadrupole_coupling_size_MHz": 12.7, "highest_NQR_line_MHz": 3.8}, "Rh": {"Vzz_1e21_V_per_m2": -5.5, "asymmetry": 0.2}}}, "ground_state": {"method": "r²SCAN", "program": "dft", "energy_above_hull_meV_per_atom": 91, "magnetic_order": "none"}, "notes_on_the_results": {"notes": ["At Sr and Rh, a coarser mesh of k-points may change the gradient by up to a quarter, or by 0.04 × 10²¹ V/m² where it is small.", "The remaining notes are on the crystal's structure and ground state.", "Another structure of this formula, one from Alexandria in space group Immm, lies 82 meV per atom below the crystal."]}, "run_times": {"this_property": ["r²SCAN single point with electric field gradients, 2 runs (10 atoms): 17 s (784 k-points) and 22 s (1,664 k-points) on 16 vCPUs (Intel Xeon)."]}}